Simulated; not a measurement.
{"formula": "Ba2SrO3", "space_group": "P-3m1", "property": "effective masses", "method": {"name": "r²SCAN without spin–orbit coupling or phonons, as the bare bands' conductivity masses, averaged over each edge's carriers at 300 K", "program": "The DFT code and BoltzTraP2 26.3.1", "known_error": "In our tests against HSE06 with spin–orbit coupling, r²SCAN's mean masses were 8% off for the electrons of 12 semiconductors and 13% off for the holes of nine, which were mostly too light."}, "notes": ["A carrier's mass is the harmonic mean over directions.", "The distance to the next band is the least at one k-point, among the states within 0.1 eV of the edge.", "The remaining notes are on the crystal's structure and ground state.", "The gap in r²SCAN is typically 20 to 30% too narrow, by our tests."], "values": {"electron_mass_mₑ": 0.53, "electron_masses_by_direction_mₑ": {"in the ab plane": 0.51, "along c": 0.58}, "electron_density_of_states_mass_mₑ": 1.2, "effective_density_of_conduction_states_at_300_K_per_cm3": 3.4e+19, "conduction_bottom_at": "M", "distance_to_the_next_conduction_band_eV": 1.76, "hole_mass_mₑ": 2.2, "hole_masses_by_direction_mₑ": {"in the ab plane": 1.9, "along c": 3.4}, "hole_density_of_states_mass_mₑ": 7.3, "effective_density_of_valence_states_at_300_K_per_cm3": 4.9e+20, "valence_top_at": "M", "distance_to_the_next_valence_band_eV": 0.01}, "structure": {"cell": {"a": 3.822, "c": 9.419}, "sites": [["Ba", "2d", "1/3", "2/3", 0.3265], ["Sr", "1a", 0, 0, 0], ["O", "1b", 0, 0, 0.5], ["O", "2d", "1/3", "2/3", 0.8467]], "relaxed_in": "r²SCAN", "starting_structure": "a calculated one from the Open Quantum Materials Database"}, "ground_state": {"method": "r²SCAN", "program": "dft", "energy_above_hull_meV_per_atom": 21, "magnetic_order": "none"}, "run_times": {"this_property": ["r²SCAN single point with band energies, 5 runs (6 atoms, 72 k-points): from 6 s (bands at 68 k-points) to 13 s (bands at 320 k-points) on 4 vCPUs (AMD EPYC), summing to 54 s.", "BoltzTraP2, band interpolation and Boltzmann transport (6 atoms, 5 bands, 575 irreducible k-points): 11 s on 4 vCPUs (AMD EPYC).", "Together these used 4.3 vCPU-minutes."]}}